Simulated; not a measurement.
{"formula": "Rb2UPuSe6", "space_group": "Fm-3m", "property": "band gap", "method": {"name": "HSE06, without phonons or spin–orbit coupling", "program": "dft"}, "notes": ["HSE06 exaggerates a metal's splitting of the spins, and can make a half-metal of one that really has no such gap, or no moments.", "The calculation keeps the crystal's symmetry, so it could miss a gap that needs orbitals or charges to order, or atoms to pair.", "The remaining notes are on the crystal's structure and ground state.", "A partly filled 5f shell has several states in r²SCAN, and a calculation can end in one that is up to 0.1 eV per atom above the lowest, with another gap and another ranking of the magnetic orders.", "The ground state's moments on uranium and plutonium are the spins alone, without the orbital moments that spin–orbit coupling brings. The real moments on uranium and plutonium, and their order, may be quite different, or they may vanish.", "r²SCAN puts the filled 5f levels of uranium and plutonium too high and the empty ones too low, which can close a gap, and then makes its magnetic order unreliable.", "r²SCAN+rVV10 can give a metal moments that are too large, or that the real one lacks, and can choose the wrong order."], "caution": "Some of these results are doubtful; see the notes after them.", "values": {"band_gap_eV": 0.0, "gap_of_one_spin_eV": 1.8}, "structure": {"cell": {"a": 10.86}, "sites": [["Rb", "8c", 0.25, 0.25, 0.25], ["U", "4a", 0, 0, 0], ["Pu", "4b", 0.5, 0.5, 0.5], ["Se", "24e", 0.245, 0, 0]], "relaxed_in": "r²SCAN+rVV10", "starting_structure": "a calculated one from the Alexandria database"}, "ground_state": {"method": "r²SCAN+rVV10", "program": "dft", "energy_above_hull_meV_per_atom": 101, "band_gap_eV": 0.0, "band_gap_with_spin_orbit_eV": 0.0, "magnetic_order": "ferromagnetic"}, "notes_on_the_results": {"notes": ["It is a half-metal in HSE06: the minority spin has a gap of 1.80 eV, with the Fermi level about 0.2 eV above the gap's lower edge.", "In r²SCAN+rVV10 it is a half-metal too.", "The remaining notes are on the crystal's structure and ground state.", "A distortion to a lower symmetry strains the crystal by up to 0.5% and shifts atoms by up to 0.01 Å, which is averaged out in the structure that is given."], "on_the_method": {"known_error": "In our tests HSE06 and r²SCAN disagreed on which magnets are half-metals, as on Co₂MnSi and Co₂FeSi, and we have no test of one spin's gap against measurement."}}, "run_times": {"this_property": ["HSE06 single point with band energies (10 atoms, 4×4×4 k-mesh, bands at 3 k-points, spin-polarised): 10 min on 16 vCPUs (AMD EPYC).", "PBEsol+U single point, 3 runs (10 atoms, 2×2×2 k-mesh, spin-polarised): 19 to 21 s each on 4 vCPUs (Intel Xeon), summing to 61 s.", "PBEsol+U search for the lowest filling of the orbitals (10 atoms, 2×2×2 k-mesh, spin-polarised, light settings): 4.0 min on 4 vCPUs (Intel Xeon).", "HSE06 single point with band energies, with its SCF unconverged, 6 runs (10 atoms, 4×4×4 k-mesh, bands at 3 k-points, spin-polarised): 2.4 to 3.5 min each on 32 vCPUs (Intel Xeon), summing to 18 min.", "Together these used 13 vCPU-hours."]}}